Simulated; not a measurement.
{"series": "Guests put into the same voids of amorphous Ti₃₅Al₁₅N₅₀, in which only the guest changes", "guest": "W", "host": "amorphous Ti₃₅Al₁₅N₅₀", "what": "One extra W atom, put in turn into each cell's roomiest void and the roomiest that lies 4.5 Å or more from that, and the lowest way that was found out of the place in which it comes to rest. That can be the site of a host atom, which it has pushed away. These are single hops, often uphill or with neighbours moving too, and not a path across the film.", "method": "Plane-wave PAW DFT in our DFT code, in neutral cells at the host's own lattice, with a Gaussian smearing of 0.1 eV and no vibrational terms. r²SCAN relaxed the atoms to about 0.025 eV/Å, and ran climbing-image elastic bands to 0.06, at the one k-point (¼, ¼, ¼) and without the program's default test that a top has only one unstable direction. Its energies are single points with a search for lower electronic states, on a shifted 2×2×2 mesh, with a smooth cutoff centred on 510 eV, and are extrapolated to no smearing. PBEsol and RPBE have the same structures, scaled to the host's volume in that functional, with no relaxation or search of their own, so a very low barrier can come out negative. They start from r²SCAN's state, or for a foreign guest from V to Ni afresh, with a moment on it.", "search": "The learned potential PET-MAD-S 1.6 let the guest fall, up to six times, to any lower state that it found within 2 Å or behind a barrier under 0.3 eV. It then pulled it in up to 16 directions until it rested in a well 2 Å or more away, and relaxed up to six of those paths. r²SCAN ran up to four of the lowest. From r²SCAN's start, another learned potential then made bands to up to 32 points around the guest, and r²SCAN ran up to three of the lowest. Where r²SCAN met a lower start, both searches proposed again from there, for up to six rounds in all. r²SCAN's lowest band from the last start that moves the guest 1.8 Å or more is given, with any that ends in a well preferred. In 1 of the voids a like guest's result pointed to a much lower path or site, so its path, or its whole structure with this guest in its place, was tried too, with more rounds from any lower start. ", "definitions": "The solution energy is the cell's with the guest, less the host's and that of an atom of the guest's element. Where the host relaxed to a lower state once the guest was taken out, that state is the reference (host_settled_by_eV). The barrier is the path's top over its start, and the top over the element is the sum of those two. Any settling of the glass along the path counts in its top and end. An element's reference is its crystal, relaxed in each functional: body-centred cubic W. A rate is (kT/h) exp(−barrier/kT), with that prefactor assumed, for a guest that is already at the start. It ignores the hop back, and so is no rate of diffusion. Neighbours lie within 0.45 Å of the sum of the two covalent radii. Charges and volumes are Bader's, and are null where the program warned of unstable basins at or beside the guest, and for Be, whose charges proved erratic. Moments are Hirshfeld's, and in a host that is otherwise no magnet a small one on the cell alone may be an artefact. atoms_near lists those within 3.6 Å of the guest, by their x, y and z from it in Å. band is at the one k-point, and gives each image's distance of the guest from its start in Å, and its energy in eV. Of the other bands, an unfinished one was usually stopped as too high, so its top is no saddle, and one to no well ends under 0.05 eV below its top. band's_warnings are the program's own codes. estimated_change_at_a_relaxed_volume_eV comes from the pressures and the bulk modulus, and isn't included in any value.", "lab_check": "This missed its check. It rests on three loose measurements of Cu's activation energy, with a mark of 25% on average. The last probably includes the energy of solution, and our mean top over the element is 58% under it. We found no value that we could use for amorphous Ta–N, Ta–Si–N, Ti–Si–N, W–N or a carbide. In 32 scored cases in metallic glasses the same barrier was on average 53% off, and too low in all. So these single hops' barriers and rates shouldn't be taken for those of long-range diffusion. No solution energy was checked.", "known_errors": "Sites differ, so in nitrides and carbides a case's mean solution energy has a standard error of about 0.24 eV (34% of its typical size), and its mean barrier one of 0.23 eV (18%). In other hosts those are 0.16 eV (26%) and 0.18 eV (16%). A missed path leaves a barrier too high, and a missed site leaves a solution energy too high and usually its barrier too low. A settling of the glass that no run exposed counts as binding, and leaves a solution energy too low. The later rounds of the search lowered the first round's top by over 0.1 eV in 161 of 791 voids. In 5% of hops the motion across the top is chiefly the host's, so the barrier of the guest's own step may differ. In 15 cases, a search twice as hard from another seed moved 90 solution energies by a mean of 0.24 eV (31% of their mean size): 22 down and 14 up by over 0.1 eV, and at worst by 2.0. It moved 88 barriers by a mean of 0.29 eV (22% of their mean size): 22 down and 24 up by over 0.1 eV, and at worst by 2.5. It moved those 15 cases' mean barriers by a mean of 0.16 eV (12% of their mean size). Going from the one k-point to the mesh moved 1309 barriers of voids and vacancies by a mean of 0.05 eV (5% of their mean size), and a 3×3×3 mesh then moved 16 voids' barriers by a mean of 0.02 eV (1% of their mean size). VASP's r²SCAN, on the same structures, differed from 23 barriers by a mean of 0.005 eV (0.5% of their mean size). The test of a top's order left 13 voids' barriers unchanged, 12 of them in metallic glasses. Three more, in trial cells of nitrides, gave no comparison, as the repeat found a lower start. No larger cell was tried.", "the_host": {"cells": "3 periodic cells with no surface, chosen from four or five for a low energy and no strong Bragg peak, though so small a cell can be partly ordered or demixed. Learned potentials quenched them from the melt (NEP89, under 1 GPa, at about 400 K/ps; PET-MAD-S 1.6 at about 200 K/ps), with springs to keep hot anions from pairing. The learned PET-MAD-S 1.6 annealed each briefly and kept whichever of 430 or more local disturbances, swaps of unlike atoms among them, lowered it, and r²SCAN relaxed it to about zero stress. Such a glass can still settle further, and a deposited film can be more porous, less pure or crystalline.", "atoms_in_a_cell": {"Al": 18, "N": 60, "Ti": 42}, "in_r²SCAN_without_spin": {"density_g_cm3": 4.16, "one_cell's_rough_bulk_modulus_GPa": 170, "states_at_the_Fermi_level_per_eV_and_atom": 0.29, "mean_Bader_charges_e": {"Al": 2.34, "N": -1.94, "Ti": 1.77}}}, "over_the_voids": {"solution_energy_eV": {"count": 6, "mean": {"r²SCAN": 1.87, "PBEsol": 0.99, "RPBE": 1.83}, "r²SCAN's_range": [0.64, 3.45], "r²SCAN's_standard_error": 0.43, "methods'_agreement_beyond_0.05_eV": {"on_each_member's_sign": {"agree": 5, "disagree": 1}, "on_each_pair's_order": {"agree": 15, "disagree": 0}}}, "barrier_eV": {"count": 6, "mean": {"r²SCAN": 2.17, "PBEsol": 2.31, "RPBE": 1.98}, "r²SCAN's_range": [1.02, 3.19], "r²SCAN's_standard_error": 0.36, "methods'_agreement_beyond_0.05_eV": {"on_each_member's_sign": {"agree": 6, "disagree": 0}, "on_each_pair's_order": {"agree": 14, "disagree": 1}}}, "top_over_the_element_eV": {"count": 6, "mean": {"r²SCAN": 4.04, "PBEsol": 3.3, "RPBE": 3.81}, "r²SCAN's_range": [3.43, 4.66], "r²SCAN's_standard_error": 0.2, "methods'_agreement_beyond_0.05_eV": {"on_each_member's_sign": {"agree": 6, "disagree": 0}, "on_each_pair's_order": {"agree": 12, "disagree": 1, "too_close_to_tell": 2}}}}, "voids": [{"cell": 1, "solution_energy_eV": {"r²SCAN": 2.19, "PBEsol": 1.06, "RPBE": 2.26}, "barrier_eV": {"r²SCAN": 1.24, "PBEsol": 1.63, "RPBE": 1.14}, "top_over_the_element_eV": {"r²SCAN": 3.43, "PBEsol": 2.7, "RPBE": 3.41}, "end_over_start_eV": {"r²SCAN": -0.26, "PBEsol": -0.03, "RPBE": -0.4}, "log10_of_the_hop's_rate_per_s": {"100 °C": {"r²SCAN": -3.8, "PBEsol": -9.2, "RPBE": -2.5, "spread": 6.7}, "400 °C": {"r²SCAN": 3.9, "PBEsol": 0.9, "RPBE": 4.6, "spread": 3.7}}, "in_r²SCAN": {"start's_distance_from_the_void_Å": 1.2, "at_the_start": {"neighbours": {"Al": {"count": 1, "shortest_Å": 2.93, "mean_Å": 2.93}, "N": {"count": 5, "shortest_Å": 2.04, "mean_Å": 2.18}, "Ti": {"count": 5, "shortest_Å": 2.6, "mean_Å": 2.74}}, "charge_e": 1.16, "volume_Å³": 15.6, "moment_μB": 0.0, "atoms_near": "N -1.52 1.27 -0.51; N 0.91 -1.21 -1.53; N 1.18 -0.83 1.60; N 1.35 1.66 0.47; N -1.47 -1.83 0.04; Ti 0.03 2.48 -0.79; Ti 2.29 0.34 -1.23; Ti 1.15 -2.45 0.34; Ti -2.73 -0.27 -0.15; Al -0.85 -1.35 -2.45; Ti 1.24 0.83 2.59; N -0.46 1.92 2.67"}, "host_atoms_displaced_over_1_Å_at_the_start": {"N": 2, "Ti": 2}, "rise_in_the_cell's_pressure_on_insertion_GPa": -1.3, "estimated_change_at_a_relaxed_volume_eV": {"solution_energy": -0.01, "barrier": 0.01}, "at_the_top": {"neighbours": {"Al": {"count": 2, "shortest_Å": 2.89, "mean_Å": 3.04}, "N": {"count": 3, "shortest_Å": 1.88, "mean_Å": 1.96}, "Ti": {"count": 4, "shortest_Å": 2.51, "mean_Å": 3.0}}, "charge_e": 1.12, "volume_Å³": 18.6, "moment_μB": 0.0, "cell's_moment_μB": 1.4, "atoms_near": "N -0.07 -1.81 -0.49; N 0.42 1.41 -1.30; N -1.34 -0.03 1.52; Ti -2.46 -0.42 -0.20; Ti 0.02 0.68 2.78; Al -1.31 2.27 -1.22; Al 0.16 -2.99 1.08; N -2.42 0.80 -1.96; Ti -2.19 1.98 1.46; Al 0.95 -1.30 -2.88; N 1.47 2.05 2.20; Ti 2.01 2.42 -1.15; N 3.32 -0.75 1.02; Al -2.19 -1.50 2.37; N -1.15 3.35 0.49"}, "moving_most_across_the_top": "Ti, 2.5 Å from the guest", "at_the_end": {"neighbours": {"Al": {"count": 3, "shortest_Å": 2.61, "mean_Å": 2.88}, "N": {"count": 5, "shortest_Å": 1.87, "mean_Å": 2.17}, "Ti": {"count": 2, "shortest_Å": 2.68, "mean_Å": 2.77}}, "charge_e": 1.51, "volume_Å³": 15.7, "moment_μB": 0.0, "cell's_moment_μB": 1.1}, "jump_Å": 2.63, "neighbours_left_behind": 7, "other_atoms_that_moved_over_1_Å": ["Ti 2.2", "Ti 1.1", "N 1.1"], "band": [[0.0, 0.0], [0.3, 0.7], [0.4, 0.95], [1.0, 0.95], [1.3, 0.68], [1.3, 0.67], [1.6, 1.14], [1.9, 1.21], [2.0, 0.89], [2.4, 0.57], [2.6, -0.21]], "other_bands'_tops_eV": ["2.02 (unfinished)", "2.05 (unfinished)", "2.15 (unfinished)", "2.16 (unfinished)", "2.19 (unfinished)", "2.20 (unfinished)"], "moved_with_spin": false, "rise_in_the_cell's_pressure_from_start_to_top_GPa": 1.12}}, {"cell": 1, "solution_energy_eV": {"r²SCAN": 1.36, "PBEsol": 0.82, "RPBE": 1.29}, "barrier_eV": {"r²SCAN": 2.5, "PBEsol": 2.66, "RPBE": 2.41}, "top_over_the_element_eV": {"r²SCAN": 3.85, "PBEsol": 3.48, "RPBE": 3.7}, "end_over_start_eV": {"r²SCAN": 1.22, "PBEsol": 1.5, "RPBE": 1.29}, "log10_of_the_hop's_rate_per_s": {"100 °C": {"r²SCAN": -20.9, "PBEsol": -23.0, "RPBE": -19.6, "spread": 3.4}, "400 °C": {"r²SCAN": -5.6, "PBEsol": -6.7, "RPBE": -4.9, "spread": 1.8}}, "host_settled_by_eV": {"r²SCAN": 0.12}, "in_r²SCAN": {"start's_distance_from_the_void_Å": 1.2, "at_the_start": {"neighbours": {"Al": {"count": 3, "shortest_Å": 2.56, "mean_Å": 2.83}, "N": {"count": 5, "shortest_Å": 2.07, "mean_Å": 2.19}, "Ti": {"count": 6, "shortest_Å": 2.62, "mean_Å": 3.06}}, "charge_e": 0.78, "volume_Å³": 17.3, "moment_μB": 0.0, "atoms_near": "N 0.87 1.44 1.20; N 2.00 -0.73 0.17; N -0.94 1.58 -1.16; N -2.00 -0.69 -0.52; N -0.12 -1.38 1.96; Al -1.88 -0.82 1.52; Ti 2.26 0.92 -0.97; Al 0.04 0.92 -2.62; Ti -1.05 -1.99 -1.91; Ti 1.45 -2.47 -0.73; Ti 0.35 0.37 2.94; Al -2.74 0.92 -1.26; Ti 1.95 -1.80 1.94; N -1.88 0.45 2.78; Al -0.98 3.35 -0.62; Ti -0.58 -3.30 1.21"}, "host_atoms_displaced_over_1_Å_at_the_start": {"N": 1}, "rise_in_the_cell's_pressure_on_insertion_GPa": 1.26, "estimated_change_at_a_relaxed_volume_eV": {"solution_energy": -0.04, "barrier": -0.08}, "at_the_top": {"neighbours": {"Al": {"count": 3, "shortest_Å": 2.75, "mean_Å": 2.9}, "N": {"count": 3, "shortest_Å": 2.15, "mean_Å": 2.18}, "Ti": {"count": 3, "shortest_Å": 2.47, "mean_Å": 2.59}}, "charge_e": 0.41, "volume_Å³": 19.9, "moment_μB": 0.5, "cell's_moment_μB": 1.2, "moment's_size_in_each_method_μB": {"r²SCAN": 0.5, "PBEsol": 0.0, "RPBE": 0.1}, "atoms_near": "N -2.05 -0.50 0.40; N -1.11 1.79 -0.50; N 1.83 -0.67 1.06; Ti -1.12 -1.99 -0.94; Ti 2.20 1.14 0.30; Al -0.17 1.76 -2.10; Ti 1.38 -2.42 0.27; N 1.68 1.77 -1.52; Al -1.63 -0.62 2.33; N 0.99 1.60 2.34; Al -2.84 1.05 -0.40; N -0.06 -1.29 3.15; N -1.26 0.77 -3.20; Al 1.43 -2.03 -2.57; Al -1.03 3.42 0.39"}, "moving_most_across_the_top": "the guest", "at_the_end": {"neighbours": {"Al": {"count": 2, "shortest_Å": 2.64, "mean_Å": 2.65}, "N": {"count": 3, "shortest_Å": 2.07, "mean_Å": 2.13}, "Ti": {"count": 7, "shortest_Å": 2.64, "mean_Å": 3.04}}, "charge_e": -0.16, "volume_Å³": 21.4, "moment_μB": 0.3, "cell's_moment_μB": 1.2, "moment's_size_in_each_method_μB": {"r²SCAN": 0.3, "PBEsol": 0.0, "RPBE": 0.0}}, "jump_Å": 2.75, "neighbours_left_behind": 9, "other_atoms_that_moved_over_1_Å": ["Al 2.0"], "band": [[0.0, 0.0], [0.1, 0.1], [0.1, 0.22], [0.5, 1.6], [1.0, 2.53], [1.4, 2.2], [1.6, 2.32], [1.9, 1.7], [2.2, 1.54], [2.5, 1.38], [2.8, 1.31]], "other_bands'_tops_eV": ["2.53", "2.71", "2.86 (unfinished)", "2.64 (unfinished)"], "moved_with_spin": false, "rise_in_the_cell's_pressure_from_start_to_top_GPa": 0.88}}, {"cell": 2, "solution_energy_eV": {"r²SCAN": 3.45, "PBEsol": 2.57, "RPBE": 3.31}, "barrier_eV": {"r²SCAN": 1.02, "PBEsol": 1.09, "RPBE": 0.84}, "top_over_the_element_eV": {"r²SCAN": 4.48, "PBEsol": 3.67, "RPBE": 4.15}, "end_over_start_eV": {"r²SCAN": 0.06, "PBEsol": 0.35, "RPBE": 0.05}, "log10_of_the_hop's_rate_per_s": {"100 °C": {"r²SCAN": -0.9, "PBEsol": -1.9, "RPBE": 1.6, "spread": 3.5}, "400 °C": {"r²SCAN": 5.5, "PBEsol": 5.0, "RPBE": 6.9, "spread": 1.9}}, "in_r²SCAN": {"start's_distance_from_the_void_Å": 1.1, "at_the_start": {"neighbours": {"Al": {"count": 3, "shortest_Å": 2.64, "mean_Å": 3.02}, "N": {"count": 5, "shortest_Å": 1.95, "mean_Å": 2.19}, "Ti": {"count": 6, "shortest_Å": 2.72, "mean_Å": 2.98}}, "charge_e": 1.14, "volume_Å³": 16.0, "moment_μB": 0.0, "cell's_moment_μB": 1.5, "atoms_near": "N 1.58 0.19 1.13; N 0.86 -1.60 -0.89; N -0.60 2.06 0.18; N -1.91 -0.19 -1.19; N -1.68 -0.41 1.88; Al 0.00 -2.61 0.44; Ti -0.80 -1.58 -2.06; Ti -2.48 1.15 0.49; Ti 1.15 2.23 1.30; Ti 2.79 0.70 -0.61; Al -1.88 1.46 -2.13; Al 0.33 2.97 -1.19; Ti -2.88 -1.56 0.09; Ti 1.88 -0.83 -2.64; N 0.35 -2.59 2.35; N 2.11 2.81 -0.39; N -1.49 -3.16 -0.63"}, "host_atoms_displaced_over_1_Å_at_the_start": {"Al": 1}, "rise_in_the_cell's_pressure_on_insertion_GPa": 0.5, "estimated_change_at_a_relaxed_volume_eV": {"solution_energy": -0.01, "barrier": -0.05}, "at_the_top": {"neighbours": {"Al": {"count": 3, "shortest_Å": 2.67, "mean_Å": 2.93}, "N": {"count": 5, "shortest_Å": 1.92, "mean_Å": 2.25}, "Ti": {"count": 6, "shortest_Å": 2.67, "mean_Å": 3.08}}, "charge_e": 1.14, "volume_Å³": 16.6, "moment_μB": 0.5, "cell's_moment_μB": 0.7, "moment's_size_in_each_method_μB": {"r²SCAN": 0.5, "PBEsol": 0.0, "RPBE": 0.0}, "atoms_near": "N -1.67 -0.52 0.79; N 1.91 0.18 0.34; N -0.37 1.88 -0.86; N 0.50 -2.35 1.08; N 1.26 -1.25 -1.95; Al 0.36 -2.51 -0.82; Ti 1.43 2.23 0.31; Ti -2.36 1.25 -0.75; Al 2.15 -1.49 1.49; N -1.85 -0.13 -2.37; Ti -1.77 0.96 2.32; Al -0.95 -1.93 2.25; Ti -2.64 -1.50 -0.96; Ti 2.88 0.42 -1.63; Ti -0.57 -1.41 -3.06"}, "moving_most_across_the_top": "the guest", "at_the_end": {"neighbours": {"Al": {"count": 3, "shortest_Å": 2.6, "mean_Å": 2.7}, "N": {"count": 4, "shortest_Å": 2.03, "mean_Å": 2.23}, "Ti": {"count": 6, "shortest_Å": 2.62, "mean_Å": 2.87}}, "charge_e": -0.11, "volume_Å³": 19.0, "moment_μB": 0.0, "cell's_moment_μB": 0.6}, "jump_Å": 2.62, "neighbours_left_behind": 9, "other_atoms_that_moved_over_1_Å": [], "band": [[0.0, 0.0], [0.2, 0.03], [0.6, 0.32], [1.1, 1.01], [1.4, 0.94], [1.6, 0.77], [1.9, 0.73], [2.2, 0.59], [2.5, 0.2], [2.5, 0.17], [2.6, 0.06]], "other_bands'_tops_eV": ["1.01", "1.01", "1.01", "2.19 (unfinished)"], "moved_with_spin": false, "rise_in_the_cell's_pressure_from_start_to_top_GPa": 1.04}}, {"cell": 2, "solution_energy_eV": {"r²SCAN": 2.56, "PBEsol": 1.42, "RPBE": 2.32}, "barrier_eV": {"r²SCAN": 2.11, "PBEsol": 2.25, "RPBE": 1.94}, "top_over_the_element_eV": {"r²SCAN": 4.66, "PBEsol": 3.67, "RPBE": 4.26}, "end_over_start_eV": {"r²SCAN": 1.85, "PBEsol": 2.07, "RPBE": 1.72}, "log10_of_the_hop's_rate_per_s": {"100 °C": {"r²SCAN": -15.5, "PBEsol": -17.5, "RPBE": -13.3, "spread": 4.2}, "400 °C": {"r²SCAN": -2.6, "PBEsol": -3.7, "RPBE": -1.4, "spread": 2.3}}, "in_r²SCAN": {"start's_distance_from_the_void_Å": 3.3, "at_the_start": {"neighbours": {"Al": {"count": 3, "shortest_Å": 2.82, "mean_Å": 2.91}, "N": {"count": 6, "shortest_Å": 2.07, "mean_Å": 2.22}, "Ti": {"count": 6, "shortest_Å": 2.63, "mean_Å": 2.86}}, "charge_e": null, "moment_μB": 0.0, "cell's_moment_μB": 0.4, "atoms_near": "N -0.88 1.64 0.88; N 0.45 -2.05 0.03; N 1.77 0.21 1.22; N 0.59 0.96 -1.88; N -1.86 -0.46 -1.12; N -1.30 -0.85 2.09; Ti 2.14 1.40 -0.61; Ti 2.36 -1.30 -0.16; Ti 0.92 1.93 1.81; Al -2.63 -0.82 0.60; Al -1.19 0.63 -2.47; Ti -0.39 2.64 -0.92; Ti -1.03 -2.40 -1.51; Al -1.45 0.94 2.57; Ti -0.90 -2.73 1.42; N 1.36 3.09 0.25; N 0.49 -1.99 -2.84"}, "host_atoms_displaced_over_1_Å_at_the_start": {"N": 5, "Ti": 1}, "rise_in_the_cell's_pressure_on_insertion_GPa": 0.23, "estimated_change_at_a_relaxed_volume_eV": {"solution_energy": 0.0, "barrier": -0.02}, "at_the_top": {"neighbours": {"Al": {"count": 3, "shortest_Å": 2.55, "mean_Å": 2.68}, "N": {"count": 5, "shortest_Å": 1.96, "mean_Å": 2.2}, "Ti": {"count": 5, "shortest_Å": 2.65, "mean_Å": 3.13}}, "charge_e": null, "moment_μB": 0.0, "cell's_moment_μB": 0.4, "atoms_near": "N -0.26 -0.03 -1.94; N 0.38 -0.42 2.00; N 0.91 1.86 0.38; N -0.89 -2.19 -0.15; N 1.91 -1.57 -0.34; Al -2.42 -0.69 0.40; Al 0.32 1.42 2.20; Ti 0.87 -2.22 1.15; Ti 0.64 -1.91 -1.97; Al -2.01 1.85 0.83; Ti -2.18 0.54 -2.17; Al 0.68 1.13 -3.01; Ti 1.34 2.97 -1.26; Ti 3.27 -0.71 -1.31"}, "moving_most_across_the_top": "Al, 2.5 Å from the guest", "at_the_end": {"neighbours": {"Al": {"count": 3, "shortest_Å": 2.64, "mean_Å": 2.72}, "N": {"count": 4, "shortest_Å": 1.89, "mean_Å": 2.15}, "Ti": {"count": 6, "shortest_Å": 2.65, "mean_Å": 3.17}}, "charge_e": 0.23, "volume_Å³": 20.2, "moment_μB": 0.0, "cell's_moment_μB": 0.3}, "jump_Å": 2.29, "neighbours_left_behind": 7, "other_atoms_that_moved_over_1_Å": ["Al 2.3", "Al 1.8", "Ti 1.1"], "band": [[0.0, 0.0], [0.0, 0.1], [0.1, 0.16], [0.4, 0.48], [0.6, 0.83], [0.7, 0.81], [0.9, 1.39], [1.4, 1.78], [1.8, 2.04], [2.1, 1.89], [2.3, 1.82]], "other_bands'_tops_eV": ["2.04", "2.51 (unfinished)", "2.74 (unfinished)", "3.21 (unfinished)", "3.80 (unfinished)"], "moved_with_spin": false, "rise_in_the_cell's_pressure_from_start_to_top_GPa": 0.59}}, {"cell": 3, "solution_energy_eV": {"r²SCAN": 1.04, "PBEsol": 0.35, "RPBE": 0.97}, "barrier_eV": {"r²SCAN": 3.19, "PBEsol": 2.98, "RPBE": 2.92}, "top_over_the_element_eV": {"r²SCAN": 4.23, "PBEsol": 3.33, "RPBE": 3.9}, "end_over_start_eV": {"r²SCAN": 2.75, "PBEsol": 2.39, "RPBE": 2.57}, "log10_of_the_hop's_rate_per_s": {"100 °C": {"r²SCAN": -30.2, "PBEsol": -27.3, "RPBE": -26.6, "spread": 3.6}, "400 °C": {"r²SCAN": -10.8, "PBEsol": -9.2, "RPBE": -8.7, "spread": 2.1}}, "in_r²SCAN": {"start's_distance_from_the_void_Å": 2.2, "at_the_start": {"neighbours": {"N": {"count": 3, "shortest_Å": 1.97, "mean_Å": 2.1}, "Ti": {"count": 8, "shortest_Å": 2.52, "mean_Å": 2.93}}, "charge_e": 0.53, "volume_Å³": 19.7, "moment_μB": 0.0, "cell's_moment_μB": 1.1, "atoms_near": "N 0.48 1.86 -0.43; N -1.50 -1.31 -0.64; N 1.68 -0.68 1.28; Ti 0.35 0.16 2.49; Ti -2.69 0.40 -0.12; Ti 2.38 1.28 0.84; Ti 2.44 -1.42 -0.33; Ti -0.05 -2.51 -1.41; Ti -0.38 2.56 1.45; N 1.65 -1.48 -2.31; Ti -1.71 2.55 -1.14; N -2.42 0.90 -2.04; N 1.06 -3.17 0.14; Ti 0.92 -2.56 1.99; N -2.39 2.30 0.89; Al 0.96 2.59 -2.08; N 1.41 1.99 2.48; Al -2.82 -2.09 0.49; N 3.41 0.47 -0.84"}, "host_atoms_displaced_over_1_Å_at_the_start": {"N": 1, "Ti": 1}, "rise_in_the_cell's_pressure_on_insertion_GPa": 0.78, "estimated_change_at_a_relaxed_volume_eV": {"solution_energy": -0.02, "barrier": -0.02}, "at_the_top": {"neighbours": {"Al": {"count": 2, "shortest_Å": 2.76, "mean_Å": 2.89}, "N": {"count": 3, "shortest_Å": 2.13, "mean_Å": 2.18}, "Ti": {"count": 7, "shortest_Å": 2.45, "mean_Å": 2.9}}, "charge_e": 0.47, "volume_Å³": 19.1, "moment_μB": 0.6, "cell's_moment_μB": 1.3, "moment's_size_in_each_method_μB": {"r²SCAN": 0.6, "PBEsol": 0.0, "RPBE": 0.3}, "atoms_near": "N -0.10 1.68 1.30; N -0.59 -0.58 -2.00; N 0.71 -0.75 2.00; Ti 1.86 0.93 1.29; Ti 1.91 -1.88 0.47; Ti -1.74 1.18 -1.74; Ti -2.06 1.58 0.92; Al -2.08 -1.38 -1.17; N -1.82 -2.08 0.59; N 2.94 -0.03 -0.07; Al -0.45 -2.32 1.88; Ti 0.56 3.03 -0.16; N -3.11 0.07 -0.48; Ti -0.35 0.69 3.11; N -2.25 0.13 2.43; Ti 0.84 -1.75 -2.75; N -1.40 3.07 -0.79; Al -3.18 -0.90 1.17; N 2.07 -2.49 -1.37"}, "moving_most_across_the_top": "the guest", "at_the_end": {"neighbours": {"Al": {"count": 3, "shortest_Å": 2.67, "mean_Å": 2.69}, "N": {"count": 6, "shortest_Å": 2.16, "mean_Å": 2.27}, "Ti": {"count": 6, "shortest_Å": 2.48, "mean_Å": 2.91}}, "charge_e": 0.96, "volume_Å³": 15.9, "moment_μB": 0.0}, "jump_Å": 2.77, "neighbours_left_behind": 6, "other_atoms_that_moved_over_1_Å": [], "band": [[0.0, 0.0], [0.0, 0.18], [0.2, 1.39], [0.1, 0.6], [0.5, 2.1], [1.3, 2.76], [1.9, 3.22], [2.7, 3.0], [2.6, 2.99], [2.6, 3.14], [2.8, 2.79]], "other_bands'_tops_eV": ["3.22", "3.63 (unfinished)", "4.12 (unfinished)"], "proposed_paths_that_gave_no_band": 1, "moved_with_spin": false, "rise_in_the_cell's_pressure_from_start_to_top_GPa": 0.43}}, {"cell": 3, "solution_energy_eV": {"r²SCAN": 0.64, "PBEsol": -0.29, "RPBE": 0.79}, "barrier_eV": {"r²SCAN": 2.95, "PBEsol": 3.22, "RPBE": 2.64}, "top_over_the_element_eV": {"r²SCAN": 3.59, "PBEsol": 2.94, "RPBE": 3.43}, "end_over_start_eV": {"r²SCAN": 2.07, "PBEsol": 2.48, "RPBE": 1.91}, "log10_of_the_hop's_rate_per_s": {"100 °C": {"r²SCAN": -27.0, "PBEsol": -30.7, "RPBE": -22.8, "spread": 7.9}, "400 °C": {"r²SCAN": -8.9, "PBEsol": -11.0, "RPBE": -6.6, "spread": 4.4}}, "in_r²SCAN": {"start's_distance_from_the_void_Å": 2.4, "at_the_start": {"neighbours": {"Al": {"count": 1, "shortest_Å": 3.01, "mean_Å": 3.01}, "N": {"count": 6, "shortest_Å": 1.88, "mean_Å": 2.1}, "Ti": {"count": 7, "shortest_Å": 2.6, "mean_Å": 3.06}}, "charge_e": 2.13, "volume_Å³": 11.1, "moment_μB": 0.0, "cell's_moment_μB": 0.5, "atoms_near": "N -1.05 0.36 1.52; N 1.64 -1.19 0.37; N -1.28 1.00 -1.27; N -1.09 -1.70 -0.47; N 1.09 1.63 0.78; N 1.58 0.73 -1.63; Ti 0.19 2.40 -0.99; Ti 0.26 -2.64 0.57; Ti 2.80 0.44 0.15; Ti -2.46 -0.65 -1.45; Al -0.04 1.82 2.39; N 0.31 -2.16 2.52; Ti -3.03 0.03 1.52; Ti -0.69 1.00 -3.17; Al -0.81 -0.84 3.28; Ti 2.27 -1.48 2.33"}, "host_atoms_displaced_over_1_Å_at_the_start": {"Ti": 2}, "rise_in_the_cell's_pressure_on_insertion_GPa": -0.79, "estimated_change_at_a_relaxed_volume_eV": {"solution_energy": -0.01, "barrier": -0.02}, "at_the_top": {"neighbours": {"Al": {"count": 2, "shortest_Å": 2.56, "mean_Å": 2.9}, "N": {"count": 4, "shortest_Å": 1.97, "mean_Å": 2.21}, "Ti": {"count": 7, "shortest_Å": 2.46, "mean_Å": 3.01}}, "charge_e": 0.57, "volume_Å³": 18.6, "moment_μB": 0.0, "cell's_moment_μB": 0.6, "atoms_near": "N -1.86 -0.56 0.28; N 0.97 0.20 1.74; N 0.88 2.09 -0.31; Ti -1.11 -0.13 2.20; Al 0.84 -2.22 -0.96; N 2.14 -0.87 -1.19; Ti 1.54 0.96 -1.89; Ti 2.55 -0.83 0.88; N -0.43 -1.76 -2.23; Ti 1.53 2.15 1.64; Ti -1.94 -2.26 -0.99; Al -1.13 -0.19 -3.04; N 0.05 1.29 -3.01; Ti -3.17 0.88 -0.33; N -2.22 2.60 -0.10; N -2.55 0.73 -2.23; Ti -1.53 2.59 -1.95"}, "moving_most_across_the_top": "the guest", "at_the_end": {"neighbours": {"Al": {"count": 2, "shortest_Å": 2.48, "mean_Å": 2.82}, "N": {"count": 4, "shortest_Å": 2.02, "mean_Å": 2.18}, "Ti": {"count": 6, "shortest_Å": 2.56, "mean_Å": 2.89}}, "charge_e": 0.27, "volume_Å³": 19.3, "moment_μB": 0.0, "cell's_moment_μB": 0.2}, "jump_Å": 2.69, "neighbours_left_behind": 10, "other_atoms_that_moved_over_1_Å": ["Ti 1.5", "Ti 1.2"], "band": [[0.0, 0.0], [0.1, 0.32], [0.1, 0.63], [0.2, 0.62], [0.3, 0.78], [0.9, 1.05], [1.2, 1.75], [1.6, 2.08], [2.1, 3.01], [2.5, 2.53], [2.7, 2.14]], "other_bands'_tops_eV": ["3.42 (unfinished)", "3.70 (unfinished)", "3.81 (unfinished)", "3.46 (unfinished)", "3.81 (unfinished)"], "moved_with_spin": false, "rise_in_the_cell's_pressure_from_start_to_top_GPa": 1.84}}], "run_times": ["a search for paths on the learned potential PET-MAD-S 1.6 (121 atoms): 5,650 s on 16 vCPUs (AMD EPYC).", "r²SCAN relaxations and elastic bands in our DFT code, for a guest in a void, 16 runs (121 atoms): 382 to 2,762 s each on 16 vCPUs (AMD EPYC, AMD EPYC 9755, Intel Xeon).", "searches for saddles and their ends with a learned potential, and not DFT, 9 runs (121 atoms): 34 to 222 s each on one shared H100.", "a search for paths on the learned potential PET-MAD-S 1.6, 3 runs (121 atoms): 1,842 to 2,339 s each on 4 vCPUs (AMD EPYC, Intel Xeon).", "searches for lower electronic states, and single points in r²SCAN, PBEsol and RPBE, in our DFT code, 6 runs (120 to 121 atoms): 2,547 to 7,158 s each on 16 vCPUs (AMD EPYC, AMD EPYC 9755, Intel Xeon).", "r²SCAN relaxations and elastic bands in our DFT code, for a guest in a void, 3 runs (121 atoms): 54 to 117 s each on one H100.", "searches for lower electronic states, and single points in r²SCAN, PBEsol and RPBE, in our DFT code, 2 runs (120 to 121 atoms): 42 to 198 s each on one H100.", "r²SCAN relaxation of an element's crystal in our DFT code (1 atoms): 9 s on 8 vCPUs (AMD EPYC).", "PBEsol relaxation of an element's crystal in our DFT code (1 atoms): 7 s on 8 vCPUs (AMD EPYC).", "RPBE relaxation of an element's crystal in our DFT code (1 atoms): 8 s on 8 vCPUs (AMD EPYC).", "searches for lower electronic states, and single points in r²SCAN, PBEsol and RPBE, in our DFT code, 2 runs (120 atoms): 34 to 71 s each on one H200."]}